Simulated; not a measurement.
{"formula": "SrSnIrO6", "space_group": "P-31c", "property": "relaxed structure and formation energy", "method": {"name": "r²SCAN", "program": "dft", "known_error": "On oxides and halides in our tests, it missed measured formation enthalpies by 0.07 eV per atom and volumes by 1% on average. Its competing phases and elements may have used any of our builds. Put on one zero, their energies agreed within 0.13 meV per atom in nine of ten, but about one magnetic run in fifty ended in another state."}, "notes": ["A learned potential took the relaxation's first steps, and DFT finished it. No distortion of lower symmetry was looked for, except any that an order of spins or orbitals brings, so the crystal may be unstable against one.", "The values with spin–orbit coupling rest on a further run, with no atom moved and the spins started along c. All the others leave it out.", "The hull is built from a list of measured and predicted phases of these elements, in the same method. Most of those were relaxed by a learned potential and then loosely by DFT, which in a few left the potential's cell as it was.", "In our tests the cohesive energies of 22 transition metals missed by 0.4 eV per atom on average, and a compound carries its elements' errors in proportion.", "Our list of phases has no other structure of this formula, so none was compared.", "Its gap is called direct or indirect in the zone of the magnetic cell, which is twice as large as the crystal's primitive cell and folds its bands.", "The magnetic orders were compared without spin–orbit coupling, which is strong on Ir, and can change which is lowest.", "r²SCAN can choose the wrong magnetic order, or give one to a crystal that really has none."], "caution": "Some of these results are doubtful; see the notes after them.", "structure": {"cell": {"a": 5.324, "c": 10.636}, "sites": [["Sr", "2b", 0, 0, 0], ["Sn", "2c", "1/3", "2/3", 0.25], ["Ir", "2d", "2/3", "1/3", 0.25], ["O", "12i", 0.0195, 0.3833, 0.6477]], "relaxed_in": "r²SCAN", "before_relaxation": {"source": "a calculated one from the Alexandria database", "space_group": "P-31c", "cell": {"a": 5.397, "c": 10.747}, "sites": [["Sr", "2b", 0, 0, 0], ["Sn", "2c", "1/3", "2/3", 0.25], ["Ir", "2d", "2/3", "1/3", 0.25], ["O", "12i", 0.0197, 0.3835, 0.647]]}}, "values": {"formation_energy_eV_per_atom": -1.686, "energy_above_hull_meV_per_atom": 29, "cohesive_energy_eV_per_atom": 4.93, "band_gap_eV": 0.66, "gap_is_direct": false, "least_direct_gap_eV": 0.83, "density_g_per_cm3": 6.29, "volume_Å3_per_atom": 14.5, "magnetic_order": "antiferromagnetic", "net_moment_μB_per_formula_unit": 0.0, "formation_energy_with_spin_orbit_eV_per_atom": -1.692, "band_gap_with_spin_orbit_eV": 0.64, "dimensions_of_bonding": 3, "is_polar": false, "nearest_neighbours_Å": {"Ir–O": 1.93, "Sn–O": 2.07, "Sr–O": 2.54}, "neighbours": {"Sr": "6 O at 2.54 Å [SrO₆ octahedron, angles 86 to 94°]", "Sn": "6 O at 2.07 Å [SnO₆ octahedron, angles 76 to 95°]", "Ir": "6 O at 1.93 Å [IrO₆ octahedron, angles 83 to 95°]", "O": "1 Ir at 1.93 Å, 1 Sn at 2.07 Å (Ir–O–Sn 100°) and 1 Sr at 2.54 Å"}, "shortest_distances_of_other_pairs_Å": {"Sn–Ir": 3.07}, "lowest_mixture_of_other_formulas": [{"formula": "SnO2", "space_group": "P4_2/mnm", "share_of_atoms": 0.333, "formation_energy_eV_per_atom": -1.869, "structure_is_from": "the Materials Project"}, {"formula": "Sr4Ir6O19", "space_group": "I23", "share_of_atoms": 0.322, "formation_energy_eV_per_atom": -1.56, "structure_is_from": "Alexandria"}, {"formula": "Sr3Ir2O9", "space_group": "Cm", "share_of_atoms": 0.311, "formation_energy_eV_per_atom": -1.89, "structure_is_from": "our own calculations"}, {"formula": "O2", "space_group": "C2/m", "share_of_atoms": 0.033, "formation_energy_eV_per_atom": -0.028, "structure_is_from": "the Materials Project"}], "energy_above_that_mixture_meV_per_atom": 29}, "notes_on_the_results": {"notes": ["Through its 6 O, Sr shares corners with 6 Sn and 6 Ir. Through its 6 O, Sn shares edges with 3 Ir, and corners with 6 Sr. Through its 6 O, Ir shares edges with 3 Sn, and corners with 6 Sr.", "The formation energy is relative to fcc Sr (ferromagnetic in r²SCAN, unlike the real metal; the moments lower that metal by about 8 meV per Sr atom), grey Sn, fcc Ir and O₂ molecules.", "The magnetic order is undecided, since the states that were compared may fill their orbitals differently.", "Without a U, the gap in r²SCAN of a compound with moments on an open d shell can be several times too narrow."]}, "run_times": {"relaxation_and_ground_state": ["The learned potential PET-MAD, first guess at the structure, which DFT may not use (18 atoms): 15 s on 4 vCPUs (AMD EPYC).", "r²SCAN single point, 6 runs (18 atoms): from 10 s (75 k-points, light settings) to 23 s (75 k-points, spin-polarised, light settings) on 4 vCPUs (AMD EPYC), summing to 94 s.", "r²SCAN single point, 7 runs (spin-polarised): from 8 s (36 atoms, 48 k-points, light settings) to 29 s (36 atoms, 72 k-points) on 16 vCPUs (AMD EPYC), summing to 1.9 min.", "r²SCAN relaxation, 2 runs (spin-polarised, 5 steps): 11 s (18 atoms, 75 k-points) and 39 s (36 atoms, 32 k-points) on 16 vCPUs (AMD EPYC).", "r²SCAN single point with band energies, 4 runs (36 atoms, spin-polarised): from 22 s (24 k-points, bands at 10 k-points) to 77 s (72 k-points, bands at 94 k-points) on 16 vCPUs (AMD EPYC), summing to 2.8 min.", "r²SCAN+SOC single point with band energies (36 atoms, 24 k-points, bands at 10 k-points): 6.1 min on 16 vCPUs (AMD EPYC).", "Together these used 3.2 vCPU-hours."]}}